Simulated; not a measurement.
{"formula": "Ti2Ni2GaSb", "space_group": "I-42d", "property": "point defect", "of": {"defect": "As on Sb's site"}, "method": {"name": "r²SCAN supercell at one k-point, searched from several starting structures in PBEsol, corrected for its size, and set against HSE06's band edges", "program": "VASP 6.6.1, with our DFT code for the band edges and the permittivity, and pydefect 0.10.1 for the correction"}, "notes": ["Charges from +2 to −2 were calculated, in a supercell of 60 atoms whose images lie 10.8 Å apart. There, at one mean-value k-point, away from Γ, VASP relaxed 15 defect structures with PBEsol, and then, with r²SCAN, the best at each charge that the defect held. A relaxation stops, often at its first step in the second functional, once it is predicted to gain under 4 meV more in the first or 8 meV in the second, and that gain is counted. One that runs out of steps may have up to 50 meV left. The size correction (after Kumagai and Oba) uses a static permittivity of 28 to 29 by axis.", "An electron that might trap itself beside it wasn't sought. Only the nearest neighbours are listed, so longer bonds may be left out.", "The remaining notes are on the crystal's structure and ground state.", "In an intermetallic compound, boride, carbide or silicide of a transition metal, the gap in r²SCAN can be too wide as well as too narrow."], "values": {"host_band_gap_eV": 0.71, "stable_charges": [0], "transition_levels": [], "formation_energy_with_fermi_level_at_valence_band_top_eV": {"0": 0.0}, "formation_energy_with_fermi_level_in_mid_gap_eV": 0.0, "growth_for_these_energies": {"favours_the_defect": "most", "chemical_potentials_from_elements_at_0_K_eV": {"As": -1.09, "Sb": -0.65}, "in_equilibrium_with": ["solid Ni₂TiGa from the Materials Project", "solid TiAs from the Materials Project"]}}, "structure": {"cell": {"a": 5.783, "c": 11.537}, "sites": [["Ti", "8c", 0, 0, 0.2422], ["Ni", "8d", 0.2453, 0.25, 0.125], ["Ga", "4a", 0, 0, 0], ["Sb", "4b", 0, 0, 0.5]], "relaxed_in": "r²SCAN", "starting_structure": "a calculated one from the Open Quantum Materials Database"}, "ground_state": {"method": "r²SCAN", "program": "our DFT code", "energy_above_hull_meV_per_atom": 0, "magnetic_order": "none"}, "notes_on_the_results": {"notes": ["Aligned by the mean electrostatic potential, HSE06's valence-band top lies 0.16 eV below r²SCAN's, and its conduction-band bottom 0.06 eV below r²SCAN's, whose gap is 0.61 eV with the supercell's settings. These values leave out spin–orbit coupling, which hardly changes the ground state's gap. Unless it is said below, a deep level stays put while those edges move, so its depth changes by that edge's shift.", "The defect is neutral at every Fermi level, with no level in the gap.", "At a charge of 0, it has 4 Ni at 2.44 Å and 6 Ti at 2.83 to 2.93 Å, where Sb had 4 Ni at 2.52 Å and 6 Ti at 2.89 to 2.97 Å."], "on_the_method": {"known_error": "This sort of defect wasn't checked systematically, but donors' levels deeper than 0.1 eV were 0.4 eV from measured ones on average, and anion vacancies' 0.6 eV; formation energies were 0.5 eV off for Schottky and Frenkel pairs, nearly all in halides, and a like calculation of neutral oxygen vacancies was 0.8 eV off."}}, "run_times": {"this_property": ["Our DFT code, r²SCAN single point (12 atoms, 75 k-points): 10 s on 4 vCPUs (AMD EPYC).", "Our DFT code, HSE06 single point with band energies (12 atoms, 75 k-points, bands at 2 k-points): 1.9 min on 16 vCPUs (AMD EPYC).", "Our DFT code, r²SCAN single point with band energies (12 atoms, 5×5×5 k-mesh, bands at 4 k-points): 13 s on 4 vCPUs (AMD EPYC).", "Our DFT code, r²SCAN DFPT Γ-point phonons, permittivity and Born charges with their ground state (12 atoms, 200 k-points, further k-points of its own for the field's response): 89 s on 16 vCPUs (AMD EPYC).", "pydefect, finite-size charge corrections, 12 runs: 2 s each on 4 vCPUs (AMD EPYC), summing to 24 s.", "Its runs, timed or not, include those on the perfect crystal, and any on an element, but not those behind its hull of competing phases."]}}